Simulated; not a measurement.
{"formula": "Rb3Mg2MnCl9", "space_group": "P-3m1", "property": "magnetic ordering temperature, exchange couplings and magnons", "method": {"name": "r²SCAN+U+rVV10 (U = 1.7 eV on Mn) fit to collinear orders' energies, with a classical Monte Carlo", "program": "The DFT code and UppASD 6.0.2", "known_error": "On oxides and fluorides with a U it was mostly too low, and came within a quarter of the measured ordering temperature for 7 of 9 in our first test but only 1 of 11 in a second, where it gave 0.1 to 2 times the measured one, and it was far too high for a ferromagnetic iodide."}, "notes": ["These values belong to the calculated collinear order, which may well not be the real one, and another order would have others.", "The couplings are from the energies of collinear orders, with the relaxed crystal held. 6 runs were made, in cells of up to 30 atoms. The k-meshes have 16 to 36 points.", "The model leaves out anisotropy, which can hold a collinear order against a small gain.", "The Curie–Weiss temperature is much rougher than an ordering temperature, and can have the wrong sign where couplings compete.", "A coupling's neighbours are the number of such pairs that an atom of its first site has, on average.", "With the same couplings, quantum spins S would have mean-field and Curie–Weiss temperatures (S + 1)/S times as large as these classical ones.", "With a U the couplings and magnons may still be too strong. Classical spins order too low, which can hide that in the temperature.", "The remaining notes are on the crystal's structure and ground state.", "In our tests on five chlorides and bromides, the gap in r²SCAN with a U was up to 1.5 eV too narrow.", "r²SCAN+U+rVV10 can choose the wrong magnetic order, or give one to a crystal that really has none."], "caution": "Some of these results are doubtful; see the notes after them.", "structure": {"cell": {"a": 7.059, "c": 8.645}, "sites": [["Rb", "1a", 0, 0, 0], ["Rb", "2d", "1/3", "2/3", 0.3341], ["Mg", "2d", "1/3", "2/3", 0.8354], ["Mn", "1b", 0, 0, 0.5], ["Cl", "3e", 0.5, 0, 0], ["Cl", "6i", 0.1678, 0.8322, 0.6684]], "relaxed_in": "r²SCAN+U+rVV10 (U = 1.7 eV on Mn)", "starting_structure": "a calculated one from the Alexandria database"}, "values": {"neel_temperature_K": null, "mean_field_temperature_K": null, "curie_weiss_temperature_K": -8.9, "model_keeps_the_order": false, "magnon_bandwidth_meV": null, "mean_spins_with_what_they_induce_μB": {"Mn": 5.0}, "chief_couplings": [{"pair": "Mn–Mn", "distance_Å": 7.06, "neighbours": 6, "spins": "67% opposed", "J_meV": -0.37}, {"pair": "Mn–Mn", "distance_Å": 8.65, "neighbours": 2, "spins": "opposed", "J_meV": -0.03}]}, "ground_state": {"method": "r²SCAN+U+rVV10", "program": "dft", "energy_above_hull_meV_per_atom": 2, "magnetic_order": "antiferromagnetic"}, "notes_on_the_results": {"notes": ["They are fitted to E = −Σ J e·e over pairs of unit vectors, so a positive J favours parallel spins. There are 2 couplings, out to 8.6 Å, which take in those of longer bonds. The fit misses the energies by 0.01 meV per spin, where those energies span 1.6 meV per spin.", "All of one atom's couplings add up to: Mn +0.82 meV. In such a sum each counts as positive where it favours this order. In the model, parallel spins lie 1.6 meV per spin above this order, with the structure held.", "Cooled in UppASD, the model ends in a spiral or canted state, 0.19 meV per spin below this order. That gain is 31.4% of the cooled state's energy. In that state the Mn–Mn pairs at 7.06 Å that are parallel in this order have a mean cosine of −0.50, and the Mn–Mn pairs at 7.06 Å that are opposed in this order have a mean cosine of −0.50.", "In a classical Monte Carlo (UppASD) the cooled state orders at 2.0 K, against 4.6 K in mean field. Since that state isn't the collinear order that was calculated, neither of its temperatures is given as a value.", "The remaining notes are on the crystal's structure and ground state.", "The spins lie 7.1 Å or more apart and hardly couple, so they would be paramagnetic at all but the lowest temperatures."]}, "run_times": {"this_property": ["r²SCAN+U+rVV10 single point, 6 runs (30 atoms, spin-polarised): from 13 s (16 k-points) to 21 s (36 k-points) on 16 vCPUs (Intel Xeon), summing to 1.7 min.", "UppASD, classical Heisenberg Monte Carlo temperature scan with the model's ground state (2 spins and 8 couplings per cell, supercells of some thousands of spins): 13 s on 16 vCPUs (Intel Xeon).", "Together these used 31 vCPU-minutes."]}}